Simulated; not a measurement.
{"formula": "SrNi2RhGa4", "space_group": "R-3m", "property": "optical response and colour of a metal", "method": {"name": "r²SCAN", "program": "dft", "known_error": "In our tests on 21 metals, its reflectance near 633 nm missed the measured one by 4 percentage points in the median, but by 19 to 28 in copper, TiN and AuAl₂, and in an earlier test by 38 in VN."}, "notes": ["The spectrum is that of independent particles, without local fields or spin–orbit coupling. The free electrons' damping isn't calculated, but taken as 0.1 eV. The transitions between bands are smeared by 0.1 eV, and their lifetimes, which would smooth peaks and dips, are left out.", "A reflectance is a flat surface's at normal incidence, and the colour is that of its mirror reflection in daylight. They and ε are means over polarisations. The film is free-standing and has that mean ε, and the sunlight is AM1.5G. The sphere is far smaller than the wavelength, and a value for a range is a mean over photon energy.", "The lowest plasmon is taken as the first energy at which ε₁ rises through zero with an ε₂ under 2, or under 5 if that zero is sharp. The strongest peak of energy loss can lie far higher. Over 8 eV ε₁ often grazes zero, so the plasmon can be many eV wide, and another zero could have counted. Its energy hasn't been tested against measurement."], "structure": {"cell": {"a": 4.086, "c": 28.432}, "sites": [["Sr", "3a", 0, 0, 0], ["Ni", "6c", 0, 0, 0.2236], ["Rh", "3b", 0, 0, 0.5], ["Ga", "6c", 0, 0, 0.1315], ["Ga", "6c", 0, 0, 0.4095]], "relaxed_in": "r²SCAN", "starting_structure": "a calculated one from the Alexandria database"}, "values": {"unscreened_plasma_energy_of_free_electrons_eV": 4.34, "least_unscreened_plasma_energy_over_polarisations_eV": 2.1, "polarisation_of_plasmon_and_onset": "across c", "lowest_plasmon_eV": 13.67, "interband_onset_eV": null, "reflectance_percent": {"450 nm": 42, "550 nm": 50, "633 nm": 56, "650 nm": 57}, "permittivity_at_633_nm": {"ε1": -4.6, "ε2": 13}, "interband_ε2": {"0.5 eV": 31, "0.75 eV": 39, "1 eV": 21, "1.25 eV": 25, "1.5 eV": 23, "2 eV": 12, "3 eV": 7.6, "5 eV": 8.7}, "plasmonic_quality_−ε1/ε2_at_633_nm": 0.35, "colour_CIELAB": {"L*": 76, "a*": 1, "b*": 8, "C*": 8}, "sunlight_absorbed_by_an_opaque_piece_percent": 44, "daylight_through_a_10_nm_film_percent": 37, "width_of_hyperbolic_range_eV": 0.0, "absorption_of_a_small_sphere_in_water_um2_per_um3": {"400 to 700 nm": 23, "700 to 1350 nm": 5.5}, "mean_interband_ε2_from_800_to_2500_nm": 28}, "ground_state": {"method": "r²SCAN", "program": "dft", "energy_above_hull_meV_per_atom": 77, "magnetic_order": "none"}, "notes_on_the_results": {"notes": ["The free electrons' plasma energy is 4.34 eV (5.1 across c and 2.1 along c). The plasmon is given for light polarised across c, where the crystal conducts best. That polarisation's ε₁ first rises through zero at 3.15 eV, but with an ε₂ of 6.8 that is too damped to count as a plasmon. The lowest zero that is sharp, or has little loss, is the plasmon at 13.67 eV.", "Up to 8 eV, the mean ε₂ of the transitions between bands has local peaks of 38 at 0.7 eV and 9.2 at 4.5 eV. For light polarised across c, the ε₂ of the transitions between bands is already over 1 at 0.3 eV, the lowest energy that is looked at, so no onset is given. A clear window, in which it stays under 1 just above the plasmon, is looked for only where the plasmon lies under 5 eV.", "At 633 nm, by axis, ε is −6.8 + 13i across c and −0.35 + 14i along c. Depending on the polarisation, it reflects 60% across c and 48% along c, a contrast of 12 points.", "The absorption of a small sphere of it in water has no strong, clear peak between 0.5 and 5 eV, but rises to 48 μm² per μm³ by 5 eV. The sphere's plasmon needs ε₁ near −3.5 and a small ε₂.", "From 0.39 eV to 1.90 eV, ε₁ is negative for one polarisation and positive for another, and that is the widest of several such stretches. But to count as hyperbolic it has to be larger in size than ε₂ in both, and no such range is 0.05 eV wide. Within that stretch it comes nearest at 1.01 eV, where ε is −17 + 27i across c and 9.3 + 14i along c."]}, "run_times": {"this_property": ["r²SCAN single point with independent-particle optics (8 atoms, 512 k-points, 120 bands, k·p interpolation between the k-points): 75 s on 4 vCPUs (AMD EPYC)."]}}